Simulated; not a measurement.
{"formula": "K2Zr2O5", "space_group": "Pnna", "property": "orbital make-up of the electronic states", "method": {"name": "r²SCAN, with Löwdin's projections of the states", "program": "our DFT code", "known_error": "In our tests on 61 crystals, our DFT code and VASP agreed within 0.05 eV on a centre and 1 point on a share nine times in ten, but another choice of orbitals often changes a share by 10 to 60% of itself, and typically moves a centre by 0.1 eV, or by 0.3 for an early metal's d and 0.7 for a metal's p."}, "notes": ["Our DFT code projects the states on free atoms' orbitals, made orthogonal by Löwdin's method, and our own script averages over energy, so counts and shares are approximate.", "A shell's centre is the mean energy of the middle 80% of its filled states, over all its element's atoms, and its marks are the means around their 10% and 90% points. Its count includes its share of the bonds, so a formally empty shell has one too.", "What a shell has below the lowest energy that is counted, as in the 2s bands of N, O and F, is left out, so its count can be short.", "Energies are from the valence-band top, and states are counted down to −12 eV, or −17 for K 3p. A shell may have gaps between its marks, so its centre is a mean and needn't be a level. Weight in a distant band can pull a mark far out, and the centre too.", "The shares of the highest filled and the lowest empty state are means over any states that are degenerate with them. Those within 0.3 eV can differ, since a flatter band nearby can outweigh that state.", "The rest of the states lies in shells that aren't named, such as most elements' outer s, or in no orbital, as between the atoms. Most metals' empty p shells aren't projected on, so their neighbours' counts and shares take in part of that weight.", "The remaining notes are on the crystal's structure and ground state.", "The gap in r²SCAN is typically 20 to 30% too narrow, by our tests."], "values": {"filled_shells": {"K 3p": {"electrons_per_atom": 6.0, "centre_eV": -11.96, "lower_mark_eV": -12.4, "upper_mark_eV": -11.7}, "Zr 4d": {"electrons_per_atom": 1.8, "centre_eV": -2.51, "lower_mark_eV": -3.3, "upper_mark_eV": -1.2}, "O 2p": {"electrons_per_atom": 5.0, "centre_eV": -1.5, "lower_mark_eV": -3.1, "upper_mark_eV": -0.2}}, "shares_within_0.3_eV_of_the_valence_band_top_percent": {"O 2p": 95, "Zr 4d": 2, "the rest": 3}, "shares_within_0.3_eV_of_the_conduction_band_bottom_percent": {"Zr 4d": 86, "O 2p": 9, "the rest": 5}, "shares_of_the_highest_filled_state_percent": {"O 2p": 95, "Zr 4d": 2, "the rest": 2}, "shares_of_the_lowest_empty_state_percent": {"Zr 4d": 86, "O 2p": 8, "the rest": 5}}, "structure": {"cell": {"a": 5.854, "b": 10.799, "c": 8.725}, "sites": [["K", "8e", 0.0653, 0.1668, 0.0756], ["Zr", "8e", 0.0315, 0.0764, 0.6603], ["O", "4c", 0.25, 0, 0.2434], ["O", "4c", 0.25, 0, 0.8249], ["O", "4d", 0.4909, 0.25, 0.25], ["O", "8e", 0.1268, 0.6065, 0.949]], "relaxed_in": "r²SCAN", "starting_structure": "a measured one from the Crystallography Open Database"}, "ground_state": {"method": "r²SCAN", "program": "our DFT code", "energy_above_hull_meV_per_atom": 13, "magnetic_order": "none"}, "notes_on_the_results": {"notes": ["The highest energy at which K 3p holds most of the states is −11.61 eV, and the next band begins 8.20 eV above that."]}, "run_times": {"this_property": ["Our DFT code, r²SCAN single point with density of states (36 atoms, 45 k-points, 420-point k-mesh for the density of states): 67 s on 16 vCPUs (AMD EPYC)."]}}